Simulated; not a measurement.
{"formula": "Bi12SiO20", "space_group": "I23", "property": "the gap in a hybrid made for molecules, with unscreened exchange at long range", "method": {"name": "a long-range corrected hybrid, starting from the crystal as relaxed in r²SCAN", "program": "dft", "settings": {"hybrid": "LC-wPBE"}, "run_in": "LC-ωPBE", "as_run": ["The DFT code calculated the crystal as relaxed in r²SCAN, with no atom moved, in LC-ωPBE, which has no exact exchange at short range and 100% at long range, on PBE."], "in_general": "CAM-B3LYP (Yanai et al., 2004) and LC-ωPBE (Vydrov and Scuseria, 2006) lack a crystal's screening. Spin–orbit coupling and zero-point motion are left out. Allowing for those, in our tests CAM-B3LYP's gaps were 1 to 3 eV too wide in semiconductors and main-group oxides, and LC-ωPBE's 4 to 5, reaching 5 and 7 with partly filled d shells. CAM-B3LYP was within about 1 eV in alkali halides and alkaline-earth fluorides. The DFT code gives the levels and the moments. Our own scripts find the band edges, taking levels between the k-mesh's points from a like hybrid of shorter range.", "caveats": ["Spin–orbit coupling, which is left out, may narrow this gap. In our tests on 266 insulators with bismuth, pooled over methods from PBE and r²SCAN to hybrids and G₀W₀, it took 0.45 eV off the gap in the median, and up to 1.7."]}, "notes": ["The DFT code calculated the crystal as relaxed in r²SCAN, with no atom moved, in LC-ωPBE, which has no exact exchange at short range and 100% at long range, on PBE."], "structure": {"cell": {"a": 10.147}, "sites": [["Bi", "24f", 0.0162, 0.1759, 0.3178], ["Si", "2a", 0, 0, 0], ["O", "8c", 0.1972, 0.1972, 0.1972], ["O", "8c", 0.4061, 0.4061, 0.4061], ["O", "24f", 0.0136, 0.3667, 0.7503]], "relaxed_in": "r²SCAN", "starting_structure": "a measured one from the Crystallography Open Database"}, "values": {"band_gap_by_LC-ωPBE_in_eV": 8.4}, "notes_on_the_results": {"notes": ["Band gap (LC-ωPBE): 8.40 eV, indirect, from Γ to H. The least direct gap is 8.77 eV, at a point near k = (0.6, 0, 0). Spin–orbit coupling, which is left out, may narrow this gap. In our tests on 266 insulators with bismuth, pooled over methods from PBE and r²SCAN to hybrids and G₀W₀, it took 0.45 eV off the gap in the median, and up to 1.7. r²SCAN's own gap is 2.91 eV, and its least direct gap is 3.22 eV. Here k is in the reciprocal axes of the conventional cell."]}, "run_times": {"this_calculation": ["LC-ωPBE single point (33 atoms, 3×3×3 k-mesh): 1.9 min on 16 vCPUs (Intel Xeon).", "The DFT code, double-range-separated hybrid single point with band energies (33 atoms, 3×3×3 k-mesh, bands at 4 k-points): 6.0 min on 16 vCPUs (Intel Xeon).", "Together these used 2.1 vCPU-hours."]}}